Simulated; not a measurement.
{"material": "amorphous SiO₂/largely crystalline HfO₂ with an oxide layer of 75% Dy and 25% Zr", "family": "dipole layers between amorphous silica and largely crystalline hafnia", "design": {"dopant": "Dy", "codopant": "Zr", "share": 25}, "added_cations_1e14_per_cm2": {"Dy": 5.44, "Zr": 1.81}, "method": "Learned potentials made this structure. NEP89 quenched the two films, and PET-MAD relaxed them, and then, with every mass set to 25 u, melted the middle of the stack at 5000 K, held it at 3200 K for 4.5 ps, cooled it to 1400 K in 9 ps and then to 100 K, and relaxed it. r²SCAN in our DFT code at 500 eV (PAW, Γ point, dipole correction) then relaxed it for up to 12 steps, towards 0.12 eV/Å. Atoms tagged 0 stayed where the potentials put them, and those tagged 2 moved as one body. The undoped stacks' and crystalline oxides' values were calculated beforehand in our DFT code, with the same PAW files. A threshold shift is the vacuum step of a blank, which is the same stack with a layer of HfO₂, less this stack's. The learned potential is poor for open 4f shells, so it melted Y in place of Dy, and only the DFT relaxation tells the two apart. There Dy is trivalent, with its 4f electrons held in the core, so their levels are left out of the gap.", "check_against_measurements": "This method missed its check: for six elements, differences between mean shifts were 0.32 V off, where 0.25 was allowed and predicting no change gives 0.44. That supports a large change's direction, and not its size. The other quantities are unchecked. Measured with Dy alone, in other stacks: about −0.25 V from a 1 nm cap, of which an unknown share reached the interface (Van Elshocht et al., Journal of Vacuum Science and Technology B 27, 209, 2009). No measured shift was compared for Zr.", "limits": "There is no silicon channel, gate metal or fixed charge, and the layer was put at the interface by hand. The potentials have no explicit long-range electrostatics. PET-MAD's energies favour large dipoles more than r²SCAN's do, so it probably exaggerates differences between layers. The slab's free faces can set its gap. The melt's height is fixed by an assumed volume for each oxide, which the added thickness mostly repeats.", "note": "This is one small glass. Its step scatters from glass to glass by 0.6 to 1.2 V, depending on the layer, so only the mean of many is a prediction. A state's shares are as our DFT code divides it among the atoms, and another division would give other shares.", "caution": "Some of these results are doubtful; see the notes after them.", "zero_of_the_shifts": "The blank only adds HfO₂ to HfO₂, which should shift nothing, yet its vacuum step lies 0.26 ± 0.05 V from that of the stack with no layer, for an unknown cause. So the zero of these shifts is unsure by about that much, and those from the blank were mostly more negative than the measured ones.", "threshold_shift_of_all_cells_V": {"mean": -0.361, "standard_error": 0.074, "cells": 127, "mean_from_the_stack_with_no_layer": -0.1}, "r2SCAN": {"vacuum_step_hafnia_less_silica_eV": -1.354, "slab_gap_eV": 4.209, "highest_filled_state_shares": {"Si": 0.0, "O": 0.95, "Hf": 0.04, "Zr": 0.0, "Dy": 0.0}, "lowest_empty_state_shares": {"Si": 0.0, "O": 0.41, "Hf": 0.59, "Zr": 0.0, "Dy": 0.0}, "threshold_shift_V": -0.667, "largest_force_left_eV_per_angstrom": 0.079, "dopants": {"Dy": {"effective_coordination_number": 5.01, "oxygen_bond_angstrom": 2.257, "share_of_its_oxygens_on_Si": 0.35, "share_of_its_oxygens_on_Hf": 0.52}, "Zr": {"effective_coordination_number": 5.48, "oxygen_bond_angstrom": 2.123, "share_of_its_oxygens_on_Si": 0.33, "share_of_its_oxygens_on_Hf": 0.5}}, "Si_O_Si_bridges": 43, "oxygens_on_one_Si": 10, "O_O_bonds": 0}, "structure_from_the_learned_potentials": {"cell_angstrom": [10.5, 10.5, 29.0], "elements": "Si O O Si O O Si O O O O O O O O O O O Si Si O Si O O O O Si Si O O Si O O Si Si O Si O Si Si O O O O Si Si O O O O O O O Si Si O O O Si Si Si O O Si O O O Si O O O Si O Hf Hf O Hf O O O Hf O O Hf O O O O O O Hf Hf Hf O O O O Hf O Hf Hf O O Hf Hf O O Hf O Hf Hf O Hf O Hf O Hf O O O O O Hf O O Hf O O O Hf O O O O O O O O O O O Hf O Hf O O O O O Zr Dy Dy Dy O Dy O O Dy O O O O O Zr Dy", "tags": "110110010111001001101111011001000100010100000111100100100011011010001010111222122112212221121211222211121221122221121111221122121121211221221112111111111111111111111", "positions_angstrom": [[3.56, 9.433, 11.495], [3.439, 6.506, 9.856], [6.627, 9.704, 5.384], [9.507, 1.958, 11.609], [9.737, 6.46, 15.028], [6.718, 4.893, 7.578], [4.509, 2.993, 8.291], [5.878, 2.921, 9.136], [7.6, 8.615, 7.675], [0.378, 1.389, 12.414], [5.324, 6.833, 11.638], [6.538, 8.585, 10.136], [5.556, 5.339, 5.24], [1.045, 4.351, 5.901], [3.796, 9.876, 9.93], [8.348, 3.036, 8.241], [1.243, 9.675, 5.514], [7.484, 4.418, 10.333], [9.675, 6.278, 10.159], [0.204, 8.68, 6.291], [2.976, 7.95, 11.787], [6.114, 8.237, 11.669], [2.468, 10.288, 12.459], [0.306, 7.431, 10.103], [4.457, 6.346, 7.36], [8.304, 0.95, 11.802], [3.733, 6.532, 11.455], [7.862, 9.688, 6.46], [9.864, 2.401, 6.204], [10.163, 4.902, 9.522], [4.021, 10.445, 8.4], [7.293, 3.114, 5.792], [2.915, 6.08, 5.267], [0.463, 3.492, 9.731], [3.371, 5.82, 8.423], [4.822, 3.277, 6.711], [7.117, 3.914, 8.821], [9.002, 9.336, 9.751], [1.555, 5.878, 6.157], [8.177, 4.641, 11.801], [3.652, 4.265, 8.84], [3.831, 10.454, 5.28], [1.917, 5.953, 7.738], [3.85, 1.557, 8.49], [6.113, 4.17, 6.239], [0.799, 10.291, 12.164], [9.146, 5.956, 11.683], [7.11, 4.841, 12.998], [5.08, 9.463, 12.115], [1.891, 1.73, 6.133], [5.171, 9.845, 7.418], [1.508, 3.663, 10.925], [8.015, 0.734, 6.949], [0.844, 2.901, 6.637], [0.227, 5.217, 15.596], [9.223, 9.119, 5.782], [2.683, 10.059, 7.565], [0.941, 3.118, 8.251], [0.056, 8.938, 9.52], [7.832, 8.346, 9.224], [2.395, 0.167, 6.078], [3.374, 5.325, 12.456], [1.632, 5.297, 14.732], [8.362, 2.306, 6.77], [0.843, 9.925, 10.553], [4.749, 7.971, 5.361], [0.517, 7.113, 5.899], [4.431, 6.442, 5.746], [8.39, 6.827, 9.327], [0.293, 8.938, 7.898], [9.972, 2.244, 10.105], [5.069, 9.499, 5.819], [10.266, 3.635, 15.34], [9.089, 2.027, 19.3], [1.716, 2.561, 19.697], [3.758, 9.207, 21.94], [4.876, 7.458, 22.229], [6.241, 0.456, 23.702], [7.73, 8.074, 19.498], [3.757, 5.712, 21.941], [4.873, 0.457, 22.226], [6.104, 5.484, 18.387], [6.779, 1.279, 14.357], [7.539, 9.201, 23.33], [3.758, 2.209, 21.939], [0.435, 5.463, 17.2], [9.009, 5.704, 21.941], [6.285, 2.201, 21.743], [8.683, 0.451, 23.752], [7.516, 5.066, 15.815], [0.574, 5.724, 19.196], [2.29, 9.206, 23.334], [3.867, 5.885, 18.86], [3.434, 3.959, 23.753], [7.838, 0.206, 19.163], [4.572, 1.084, 15.907], [8.683, 3.95, 23.751], [4.873, 3.96, 22.227], [8.688, 7.453, 23.758], [7.536, 2.201, 23.328], [5.359, 8.394, 15.971], [10.102, 9.045, 17.637], [0.545, 1.98, 18.143], [2.288, 2.208, 23.329], [3.87, 2.778, 16.759], [0.992, 3.958, 23.703], [9.01, 9.201, 21.94], [6.14, 9.353, 19.482], [4.786, 4.105, 20.16], [10.127, 7.453, 22.232], [10.123, 3.953, 22.228], [1.039, 9.196, 21.75], [7.538, 5.702, 23.33], [3.467, 2.14, 18.722], [9.502, 9.172, 19.416], [3.44, 7.46, 23.76], [5.537, 2.399, 19.58], [2.19, 2.305, 15.71], [8.631, 2.397, 17.321], [5.598, 6.788, 14.737], [6.286, 9.199, 21.746], [6.246, 7.453, 23.703], [3.093, 0.542, 14.666], [10.226, 0.49, 20.132], [6.242, 3.956, 23.701], [2.288, 5.708, 23.333], [5.953, 9.621, 17.511], [1.035, 2.201, 21.745], [4.294, 7.188, 17.105], [7.52, 4.241, 17.566], [6.286, 5.703, 21.745], [8.663, 5.415, 18.781], [1.036, 5.702, 21.747], [2.174, 4.41, 19.566], [4.68, 3.876, 15.159], [3.434, 0.459, 23.752], [9.008, 2.2, 21.937], [5.223, 7.434, 19.99], [0.996, 7.452, 23.708], [0.992, 0.458, 23.702], [10.179, 7.386, 20.116], [7.161, 6.197, 19.86], [7.446, 3.15, 19.573], [10.124, 0.452, 22.228], [9.134, 0.41, 15.499], [3.496, 4.707, 17.305], [5.105, 0.461, 20.116], [1.247, 0.025, 15.389], [7.581, 8.473, 15.322], [0.143, 1.791, 16.134], [2.034, 3.663, 12.964], [7.023, 0.906, 16.49], [5.652, 2.916, 13.582], [10.279, 3.632, 20.048], [3.702, 5.78, 15.397], [9.146, 3.41, 12.264], [3.602, 2.089, 13.293], [8.06, 10.19, 13.471], [3.956, 9.219, 14.914], [2.195, 6.849, 19.028], [5.92, 2.684, 17.562], [10.324, 9.438, 13.126], [7.341, 8.174, 12.697], [7.578, 6.514, 14.451], [10.179, 8.89, 15.535]]}, "structure_after_r2SCAN": {"cell_angstrom": [10.5, 10.5, 29.0], "elements": "Si O O Si O O Si O O O O O O O O O O O Si Si O Si O O O O Si Si O O Si O O Si Si O Si O Si Si O O O O Si Si O O O O O O O Si Si O O O Si Si Si O O Si O O O Si O O O Si O Hf Hf O Hf O O O Hf O O Hf O O O O O O Hf Hf Hf O O O O Hf O Hf Hf O O Hf Hf O O Hf O Hf Hf O Hf O Hf O Hf O O O O O Hf O O Hf O O O Hf O O O O O O O O O O O Hf O Hf O O O O O Zr Dy Dy Dy O Dy O O Dy O O O O O Zr Dy", "tags": "110110010111001001101111011001000100010100000111100100100011011010001010111222122112212221121211222211121221122221121111221122121121211221221112111111111111111111111", "positions_angstrom": [[3.577, 9.504, 11.483], [3.403, 6.556, 9.83], [6.627, 9.704, 5.384], [9.521, 2.118, 11.534], [9.89, 6.873, 14.675], [6.718, 4.893, 7.578], [4.509, 2.993, 8.291], [5.872, 2.937, 9.157], [7.6, 8.615, 7.675], [0.413, 1.575, 12.315], [5.412, 7.001, 11.418], [6.505, 8.873, 10.001], [5.556, 5.339, 5.24], [1.045, 4.351, 5.901], [3.785, 9.859, 9.905], [8.348, 3.036, 8.241], [1.243, 9.675, 5.514], [7.512, 4.493, 10.28], [9.708, 6.412, 10.157], [0.204, 8.68, 6.291], [3.051, 8.008, 11.826], [6.143, 8.428, 11.51], [2.484, 10.416, 12.354], [0.317, 7.583, 10.157], [4.457, 6.346, 7.36], [8.366, 1.05, 11.55], [3.829, 6.629, 11.385], [7.862, 9.688, 6.46], [9.864, 2.401, 6.204], [10.18, 5.092, 9.386], [4.021, 10.445, 8.4], [7.293, 3.114, 5.792], [2.915, 6.08, 5.267], [0.498, 3.702, 9.681], [3.371, 5.82, 8.423], [4.822, 3.277, 6.711], [7.117, 3.914, 8.821], [9.026, 9.486, 9.699], [1.555, 5.878, 6.157], [8.182, 4.747, 11.743], [3.652, 4.265, 8.84], [3.831, 10.454, 5.28], [1.917, 5.953, 7.738], [3.85, 1.557, 8.49], [6.113, 4.17, 6.239], [0.826, 10.486, 12.041], [9.24, 5.998, 11.679], [7.062, 5.089, 12.827], [5.112, 9.598, 12.058], [1.891, 1.73, 6.133], [5.171, 9.845, 7.418], [1.494, 3.959, 10.9], [8.015, 0.734, 6.949], [0.844, 2.901, 6.637], [0.368, 5.632, 15.218], [9.223, 9.119, 5.782], [2.683, 10.059, 7.565], [0.941, 3.118, 8.251], [0.071, 9.058, 9.502], [7.849, 8.492, 9.226], [2.395, 0.167, 6.078], [3.622, 5.409, 12.41], [1.788, 5.745, 14.407], [8.362, 2.306, 6.77], [0.879, 10.112, 10.439], [4.749, 7.971, 5.361], [0.517, 7.113, 5.899], [4.431, 6.442, 5.746], [8.359, 6.977, 9.458], [0.293, 8.938, 7.898], [9.986, 2.501, 10.074], [5.069, 9.499, 5.819], [10.46, 4.053, 14.849], [9.209, 2.539, 18.882], [1.816, 3.076, 19.283], [3.906, 9.764, 21.527], [5.023, 8.015, 21.816], [6.388, 1.012, 23.288], [7.873, 8.607, 19.125], [3.904, 6.269, 21.528], [5.021, 1.014, 21.813], [6.231, 6.021, 17.965], [6.739, 1.564, 14.048], [7.686, 9.758, 22.917], [3.906, 2.766, 21.526], [0.519, 5.83, 16.826], [9.156, 6.261, 21.528], [6.432, 2.758, 21.33], [8.831, 1.008, 23.339], [7.708, 5.456, 15.442], [0.683, 6.232, 18.796], [2.438, 9.762, 22.921], [3.966, 6.352, 18.434], [3.582, 4.516, 23.34], [7.978, 0.745, 18.77], [4.596, 1.433, 15.71], [8.83, 4.506, 23.338], [5.02, 4.517, 21.814], [8.835, 8.01, 23.345], [7.683, 2.757, 22.914], [5.497, 8.776, 15.646], [10.252, 9.604, 17.325], [0.669, 2.491, 17.712], [2.435, 2.764, 22.916], [3.93, 3.201, 16.387], [1.139, 4.515, 23.29], [9.157, 9.758, 21.527], [6.274, 9.866, 19.095], [4.929, 4.663, 19.744], [10.275, 8.01, 21.819], [10.271, 4.509, 21.814], [1.186, 9.753, 21.336], [7.686, 6.259, 22.917], [3.582, 2.655, 18.378], [9.64, 9.713, 19.078], [3.587, 8.017, 23.347], [5.642, 2.931, 19.185], [2.268, 2.744, 15.266], [8.757, 2.901, 16.907], [5.785, 7.204, 14.41], [6.434, 9.756, 21.332], [6.394, 8.01, 23.29], [3.165, 0.854, 14.431], [10.385, 1.053, 19.735], [6.389, 4.513, 23.288], [2.435, 6.265, 22.92], [6.148, 10.045, 17.12], [1.182, 2.758, 21.332], [4.408, 7.601, 16.73], [7.633, 4.734, 17.202], [6.433, 6.26, 21.332], [8.774, 5.95, 18.394], [1.183, 6.258, 21.334], [2.294, 4.924, 19.162], [4.765, 4.196, 14.786], [3.581, 1.016, 23.338], [9.155, 2.757, 21.524], [5.35, 7.982, 19.584], [1.144, 8.009, 23.295], [1.14, 1.014, 23.289], [10.328, 7.92, 19.717], [7.275, 6.738, 19.441], [7.57, 3.656, 19.16], [10.271, 1.009, 21.814], [9.163, 0.82, 15.164], [3.616, 5.151, 16.895], [5.252, 0.99, 19.705], [1.29, 0.431, 15.106], [7.81, 8.803, 15.012], [0.2, 2.201, 15.74], [2.072, 3.893, 12.955], [7.094, 1.386, 16.181], [5.643, 3.202, 13.183], [10.398, 4.163, 19.631], [3.89, 6.165, 14.956], [9.029, 3.475, 12.286], [3.654, 2.283, 12.999], [8.031, 10.442, 13.287], [4.048, 9.554, 14.634], [2.293, 7.344, 18.55], [6.015, 3.189, 17.174], [10.323, 9.632, 12.955], [7.457, 8.377, 12.418], [7.773, 6.88, 14.082], [10.228, 9.248, 15.252]]}, "notes_on_the_results": {"known_limit": "Where our DFT code holds a lanthanide's 4f shell in the core, it uses pslibrary's PAW files with an added f projector. That projector was set by agreement with VASP, so a repeat in VASP isn't wholly independent. "}, "run_times": ["melt and quench of 2 cells with the learned potential PET-MAD, 64 runs (165 atoms): 3,005 to 5,240 s each on 4 vCPUs (AMD EPYC).", "r²SCAN relaxation in our DFT code, 128 runs (165 atoms): 149 to 958 s each on 16 vCPUs (AMD EPYC, Intel Xeon).", "HSE06 single point in our DFT code, 4 runs (165 atoms): 611 to 1,019 s each on 16 vCPUs (AMD EPYC, Intel Xeon)."]}